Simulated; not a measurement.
{"formula": "WO3", "space_group": "P2_1/c", "property": "a dopant's or impurity's charge states, levels and formation energy", "of": {"defect": "Bi on W's site"}, "series": ["Guests on W's site in WO3 (P2_1/c)", "Bi on W's site in different crystals"], "results": {"r²SCAN": {"method": {"name": "r²SCAN supercell at one k-point, searched from several starting structures in PBEsol, corrected for its size, and set against HSE06's band edges, with the energies of the states that are stable or nearly so from a larger supercell of 160 atoms", "program": "VASP 6.6.1 for the supercells and the alignment of the band edges, and our DFT code for the host's permittivities, gap in HSE06 and competing phases, with our own scripts for the search, the relaxations and the size correction", "known_error": "As it's run here, 23 levels of single acceptors were 0.20 eV from measured ones on average, or 48% of their mean depth, and mostly too deep. It gave no value for 1 more, which may be the harder ones. The tests of the method as it's run here weren't blind: the calculation, and our rules for which values count, were refined after results on those cases had been seen, though nothing was fitted to them. With earlier builds and no larger supercell, a blind test missed our pass mark on 15 acceptors, whose depths were 0.20 eV from measured ones on average (75% of the mean depth), and mostly too large. Formation energies were checked only for 8 interstitial 3d metals in Si, and were 0.43 eV (16%) from measured ones on average, and mostly too low.", "formation_energies": "They are VASP's, all raised by 0.24 eV, which is our DFT code's difference from it on single points at a charge of −1, each with its own elements. That is because VASP's PAW files here are lighter. At a charge of −3 the shifted energy still lies about 0.26 eV below our DFT code's."}, "values": {"host_band_gap_in_HSE06_eV": 3.1, "stable_charges": [3, -1, -3], "further_charges_may_be_stable": true, "transition_levels": [{"charges": "+3/-1", "above_valence_band_eV": 0.97, "below_conduction_band_eV": 2.13}, {"charges": "-1/-3", "above_valence_band_eV": 2.28, "below_conduction_band_eV": 0.82}], "formation_energy_with_fermi_level_at_valence_band_top_eV": {"+3": 1.72, "+2": 2.88, "+1": 3.68, "-1": 5.61, "-2": 8.04, "-3": 10.17}, "formation_energy_with_fermi_level_in_mid_gap_eV": 4.06, "growth_for_these_energies": {"favours_the_defect": "most", "chemical_potentials_from_elements_at_0_K_eV": {"Bi": -2.05, "W": -5.96}, "in_equilibrium_with": ["O₂ gas at 1000 K and 1 bar", "solid Bi₂W₂O₉ from the Materials Project"]}}, "bader_charges": {"method": "Bader's partition of r²SCAN's density in our DFT code, on VASP's structures and spins, in units of e. They are usually much smaller than formal charges.", "by_the_cell's_charge": {"+3": {"guest": 2.51, "atom_that_it_replaces": 3.18, "nearest_neighbours": [{"element": "O", "count": 5, "mean_charge": -0.91, "in_the_perfect_crystal": -1.07}]}, "−1": {"guest": 2.74, "atom_that_it_replaces": 3.18, "nearest_neighbours": [{"element": "O", "count": 6, "mean_charge": -1.07, "in_the_perfect_crystal": -1.06}]}, "−3": {"guest": 2.16, "atom_that_it_replaces": 3.18, "nearest_neighbours": [{"element": "O", "count": 6, "mean_charge": -1.06, "in_the_perfect_crystal": -1.06}]}}}, "second_code": {"method": "Our DFT code repeated the stable states in r²SCAN as single points on VASP's structures and spins, with its own PAW files and its own energies of the elements. It then searched each for a lower electronic state, with the spin free and the atoms held. The structures, the band edges, any change in a larger supercell and any hydrogen-like estimate are taken from the first calculation, so those aren't checked.", "levels_above_valence_band": {"(+3/−1)": {"VASP_eV": 0.97, "dft_eV": 0.99, "difference_as_percent_of_the_gap": 0.7}, "(−1/−3)": {"VASP_eV": 2.28, "dft_eV": 2.41, "difference_as_percent_of_the_gap": 4.2}}, "formation_energy_from_the_elements_in_mid_gap": {"VASP_eV": 7.72, "dft_eV": 7.97, "difference_as_percent": 3.1}, "search_by_charge": {"+3": "It found no state more than 0.05 eV lower.", "−1": "It found no state more than 0.05 eV lower.", "−3": "It found no state more than 0.05 eV lower."}}, "g0w0": {"method": "Our DFT code ran G₀W₀ from r²SCAN, without spin–orbit coupling, on the host's own cell, with a k-mesh of 3×3×2, and on the defect's closed shells, with the supercell's 64 sites and one k-point. A closed shell's quasiparticle gives the level with the atoms held, and our own code corrects that for the cell's size, taking its charge as a point. VASP's energy of the relaxation that follows is added where an electron leaves, and subtracted where one arrives. A level that takes several electrons at once is the mean of its steps. These levels weren't converged in the cell's size or checked against measurements, and a d or f level can depend strongly on the functional from which G₀W₀ starts.", "host's_gap_eV": 3.21, "levels": {"(−1/−3)": {"r²SCAN's_level_as_percent_of_HSE06's_gap": 73, "G₀W₀'s_level_above_its_valence_band_eV": 2.2, "as_percent_of_its_gap": 69, "steps": [{"from_charge": -1, "to_charge": -2, "G₀W₀'s_level_with_the_atoms_held_eV": 3.25, "r²SCAN's_relaxation_energy_eV": 0.82, "change_in_a_larger_supercell_eV": 0.05}, {"from_charge": -3, "to_charge": -2, "G₀W₀'s_level_with_the_atoms_held_eV": 1.19, "r²SCAN's_relaxation_energy_eV": 0.62, "change_in_a_larger_supercell_eV": 0.12}]}}}}, "HSE06": {"method": {"name": "HSE06 supercell at one k-point, with the atoms relaxed from where r²SCAN left them after a search in PBEsol, and corrected for its size, with r²SCAN's changes of energy in a larger supercell of 160 atoms", "program": "Our DFT code, after the semilocal runs in VASP 6.6.1, with our own scripts for the search, the relaxations and the size correction", "known_error": "As it's run here, 22 levels of single acceptors were 0.12 eV from measured ones on average, or 29% of their mean depth. It gave no value for 2 more, which may be the harder ones. The tests of the method as it's run here weren't blind: the calculation, and our rules for which values count, were refined after results on those cases had been seen, though nothing was fitted to them."}, "values": {"host_band_gap_eV": 3.17, "stable_charges": [3, 1, -1, -3], "transition_levels": [{"charges": "+3/+1", "above_valence_band_eV": 1.04, "below_conduction_band_eV": 2.13}, {"charges": "+1/-1", "above_valence_band_eV": 1.04, "below_conduction_band_eV": 2.13}, {"charges": "-1/-3", "above_valence_band_eV": 2.41, "below_conduction_band_eV": 0.75}], "further_charges_may_be_stable": true}}, "DD-RSH-CAM": {"method": {"name": "DD-RSH-CAM supercell at one k-point, with the atoms relaxed from where r²SCAN left them after a search in PBEsol, and corrected for its size, with r²SCAN's changes of energy in a larger supercell of 160 atoms", "program": "Our DFT code, after the semilocal runs in VASP 6.6.1, with our own scripts for the search, the relaxations and the size correction", "known_error": "As it's run here, 20 levels of single acceptors were 0.53 eV from measured ones on average, or 122% of their mean depth, and mostly too deep. We count that as a miss. It gave no value for 4 more, which may be the harder ones. The tests of the method as it's run here weren't blind: the calculation, and our rules for which values count, were refined after results on those cases had been seen, though nothing was fitted to them."}, "values": {"host_band_gap_eV": 3.86, "stable_charges": [3, 0, -1, -3], "further_charges_may_be_stable": true, "transition_levels": [{"charges": "+3/0", "above_valence_band_eV": 1.53, "below_conduction_band_eV": 2.33}, {"charges": "0/-1", "above_valence_band_eV": 1.69, "below_conduction_band_eV": 2.17}, {"charges": "-1/-3", "above_valence_band_eV": 3.02, "below_conduction_band_eV": 0.84}], "capture_of_a_carrier": {"charge_before": 0, "captures": "electron", "zero_phonon_line_eV": 2.17, "relaxation_energy_eV": 1.56, "mean_phonon_energy_meV": 57, "huang_rhys_factor": 27.7, "classical_barrier_to_nonradiative_capture_eV": 0.06, "emission_peak_if_radiative_eV": null, "emission_width_at_300_K_eV": null}}}}, "formation_energy_from_the_elements_in_mid_gap": {"about": "The guest comes from its element at 0 K, and any atom that it replaces returns to its own, so no compound limits their chemical potentials. The Fermi level is in the middle of HSE06's gap, and each method has its own lowest charge there. The elements have r²SCAN's structures and magnetic orders in each method, but for weak moments and moves worth under 0.05 eV, and any change that r²SCAN found in a larger supercell is added in each. Unless it's noted otherwise, the r²SCAN and rev-vdW-DF2 values are VASP's, shifted by our DFT code's difference from it on single points in r²SCAN. The HSE06 value comes from the same code and supercells as its levels, with no dispersion forces. The rev-vdW-DF2 value comes from single points in VASP on r²SCAN's structures and spins, at each charge within 0.5 eV of the lowest in r²SCAN. HSE06's and rev-vdW-DF2's formation energies haven't been checked against measurements. HSE06's value rests on elemental W, and a hybrid is poorly suited to a metal with partly filled d bands. The shift of VASP's values is 0.24 eV upwards.", "r²SCAN": {"program": "VASP, shifted towards our DFT code", "charge": -1, "energy_eV": 7.97}, "HSE06": {"program": "our DFT code", "charge": -1, "energy_eV": 7.95, "by_charge_with_fermi_level_at_valence_band_top_eV": {"+3": 5.39, "+1": 7.46, "−1": 9.54, "−3": 14.37}}, "rev-vdW-DF2": {"program": "VASP, shifted towards our DFT code", "charge": -1, "energy_eV": 7.64}, "agreement": {"on_the_sign": "they agree", "spread_eV": 0.33, "spread_as_percent_of_the_mean_size": 4}}, "explaining_quantities": {"about": "These are for the first supercell, and the charges that came out stable, except those whose energy is only an estimate. Each functional relaxes from the last one's structure, and stops once it's predicted to gain under 8 meV more (16 in r²SCAN, after its first step), so distances may be a few hundredths of an Å off its own minimum, or still the last one's. One k-point can split bonds that should be equal, by as much as 6% for a soft centre in a narrow gap, and so a splitting of that size doesn't show a real distortion. A guest's move off its site may be false too. Orbitals are Kohn–Sham ones at the supercell's one k-point, which misses the band edges, and count from that functional's own valence-band top with no correction for the cell's charge, so they aren't transition levels. The nearest atoms needn't all be bonded.", "host_band_edges_on_r²SCAN's_structure_with_the_mean_potentials_aligned": {"r²SCAN": {"valence_band_top_eV": 0.0, "conduction_band_bottom_eV": 2.1}, "HSE06": {"valence_band_top_eV": -0.67, "conduction_band_bottom_eV": 2.43}}, "host_static_permittivity_in_r²SCAN_principal_values": [10.3, 37.6, 60.6], "r²SCAN": {"moments_and_shares": "within VASP's atomic spheres", "nearest_atoms_of_the_replaced_atom_Å": {"O": [1.76, 1.81, 1.82, 1.99, 2.02, 2.18]}, "by_charge": {"+3": {"nearest_atoms_Å": {"O": [2.04, 2.06, 2.08, 2.09, 2.25, 2.89]}, "guest_off_its_site_Å": 0.43, "largest_move_of_a_host_atom_Å": 2.01, "the_cell's_moment_μB": 0, "highest_filled_orbital": {"eV": 0.01, "percent_on_the_guest": 0}, "lowest_empty_orbital": {"eV": 1.16, "percent_on_the_guest": 22}}, "-1": {"nearest_atoms_Å": {"O": [2.02, 2.05, 2.05, 2.24]}, "guest_off_its_site_Å": 0.05, "largest_move_of_a_host_atom_Å": 0.36, "the_cell's_moment_μB": 0, "highest_filled_orbital": {"eV": -0.13, "percent_on_the_guest": 0}, "lowest_empty_orbital": {"eV": 2.03, "percent_on_the_guest": 23}}, "-3": {"nearest_atoms_Å": {"O": [2.17, 2.2, 2.21, 2.26, 2.28, 2.45]}, "guest_off_its_site_Å": 0.07, "largest_move_of_a_host_atom_Å": 0.5, "the_cell's_moment_μB": 0, "highest_filled_orbital": {"eV": 0.83, "percent_on_the_guest": 18}, "lowest_empty_orbital": {"eV": 2.17, "percent_on_the_guest": 0}}}}, "HSE06": {"moments_and_shares": "Hirshfeld's and Voronoi's, in our DFT code", "nearest_atoms_of_the_replaced_atom_Å": {"O": [1.74, 1.8, 1.81, 1.98, 2.01, 2.18]}, "by_charge": {"+3": {"nearest_atoms_Å": {"O": [2.0, 2.01, 2.03, 2.2, 2.89]}, "guest_off_its_site_Å": 0.5, "the_cell's_moment_μB": 0, "highest_filled_orbital": {"eV": 0.02, "percent_on_the_guest": 0}, "lowest_empty_orbital": {"eV": 2.66, "percent_on_the_guest": 24}}, "+1": {"nearest_atoms_Å": {"O": [2.14, 2.19, 2.36, 2.39, 2.72]}, "guest_off_its_site_Å": 0.43, "largest_move_of_a_host_atom_Å": 2.1, "the_cell's_moment_μB": 0, "highest_filled_orbital": {"eV": 0.1, "percent_on_the_guest": 8}, "lowest_empty_orbital": {"eV": 3.34, "percent_on_the_guest": 0}}, "-1": {"nearest_atoms_Å": {"O": [1.98, 2.01, 2.01, 2.06, 2.06, 2.2]}, "guest_off_its_site_Å": 0.07, "largest_move_of_a_host_atom_Å": 0.3, "the_cell's_moment_μB": 0, "highest_filled_orbital": {"eV": -0.18, "percent_on_the_guest": 0}, "lowest_empty_orbital": {"eV": 3.43, "percent_on_the_guest": 14}}, "-3": {"nearest_atoms_Å": {"O": [2.15, 2.19, 2.2, 2.25, 2.27, 2.46]}, "guest_off_its_site_Å": 0.09, "largest_move_of_a_host_atom_Å": 0.51, "the_cell's_moment_μB": 0, "highest_filled_orbital": {"eV": 1.15, "percent_on_the_guest": 20}, "lowest_empty_orbital": {"eV": 3.21, "percent_on_the_guest": 0}}}}, "DD-RSH-CAM": {"moments_and_shares": "Hirshfeld's and Voronoi's, in our DFT code", "nearest_atoms_of_the_replaced_atom_Å": {"O": [1.73, 1.79, 1.8, 1.97, 1.99]}, "by_charge": {"+3": {"nearest_atoms_Å": {"O": [1.94, 1.97, 1.98, 2.0, 2.19]}, "guest_off_its_site_Å": 0.48, "largest_move_of_a_host_atom_Å": 1.92, "the_cell's_moment_μB": 0, "highest_filled_orbital": {"eV": -0.11, "percent_on_the_guest": 0}, "lowest_empty_orbital": {"eV": 3.66, "percent_on_the_guest": 26}}, "0": {"nearest_atoms_Å": {"O": [1.97, 1.98, 2.02, 2.02, 2.06]}, "guest_off_its_site_Å": 0.25, "largest_move_of_a_host_atom_Å": 0.37, "the_cell's_moment_μB": 1, "moment_on_the_guest_μB": 0.02, "highest_filled_orbital": {"eV": -0.2, "percent_on_the_guest": 0}, "lowest_empty_orbital": {"eV": 3.94, "percent_on_the_guest": 2}}, "-1": {"nearest_atoms_Å": {"O": [2.0, 2.0, 2.03, 2.04, 2.18]}, "guest_off_its_site_Å": 0.08, "largest_move_of_a_host_atom_Å": 0.29, "the_cell's_moment_μB": 0, "highest_filled_orbital": {"eV": -0.25, "percent_on_the_guest": 0}, "lowest_empty_orbital": {"eV": 4.23, "percent_on_the_guest": 1}}, "-3": {"nearest_atoms_Å": {"O": [2.13, 2.18, 2.21, 2.22, 2.26, 2.46]}, "guest_off_its_site_Å": 0.11, "largest_move_of_a_host_atom_Å": 0.55, "the_cell's_moment_μB": 0, "highest_filled_orbital": {"eV": 1.28, "percent_on_the_guest": 23}, "lowest_empty_orbital": {"eV": 3.92, "percent_on_the_guest": 0}}}}}, "structure": {"host": {"relaxed_in": "r²SCAN", "relaxed_by": "our DFT code", "cell": {"a": 5.285, "b": 5.195, "c": 7.74, "beta": 91.36}, "sites": [["W", "4e", 0.2458, 0.2352, 0.2141], ["O", "4e", 0.0393, 0.5369, 0.2825], ["O", "4e", 0.2482, 0.1853, 0.494], ["O", "4e", 0.469, 0.5314, 0.7175]], "starting_structure": "a calculated one from the Materials Project"}, "defect_in_r²SCAN": {"supercell_vectors_Å": [[0.0, -10.39, 0.0], [10.571, 0.0, 0.012], [5.093, -5.195, 7.743]], "the_16_nearest_atoms_from_the_guest_by_charge_Å": {"+3": [["O", -1.79, -0.82, -0.52], ["O", 0.14, -0.67, 1.94], ["O", 1.72, 1.14, 0.22], ["O", -0.93, 1.83, 0.36], ["O", 1.38, -1.43, -1.06], ["O", 1.92, -0.52, -2.09], ["O", -0.98, -3.45, 0.0], ["W", 0.19, 0.04, 3.62], ["W", -2.6, -2.55, 0.15], ["W", -2.53, 2.7, 0.18], ["O", -2.23, 2.28, -2.04], ["O", -1.42, 1.11, 3.33], ["O", 2.63, -2.12, 1.76], ["W", 2.7, 2.71, 0.13], ["O", -3.65, 1.29, 0.07], ["O", -2.58, -2.22, 1.87]], "-1": [["O", 0.09, 0.63, -1.92], ["O", 1.13, -1.69, -0.24], ["O", -1.78, -1.01, -0.17], ["O", 1.68, 1.11, 0.61], ["O", -1.07, 1.71, 0.61], ["O", -0.05, -0.46, 2.19], ["W", -2.55, -2.61, 0.49], ["W", 2.59, -2.63, 0.5], ["O", -1.02, -1.43, -3.31], ["W", -2.68, 2.59, 0.51], ["O", -2.53, 2.29, -1.66], ["O", -1.04, -3.62, 0.45], ["W", 2.75, 2.59, 0.52], ["W", 0.09, 0.2, -3.84], ["O", 3.72, -1.02, -0.01], ["O", 1.59, -1.09, -3.34]], "-3": [["O", 0.15, 0.64, -2.07], ["O", 1.26, -1.78, -0.25], ["O", -1.85, -1.18, -0.28], ["O", 1.87, 1.08, 0.69], ["O", -1.05, 1.85, 0.83], ["O", 0.07, -0.56, 2.39], ["O", -2.35, 2.27, -1.63], ["W", -2.47, -2.67, 0.54], ["W", -2.64, 2.6, 0.59], ["O", -0.98, -1.51, -3.31], ["W", 2.64, -2.64, 0.54], ["W", -0.06, 0.01, -3.79], ["O", -0.93, -3.64, 0.5], ["O", 1.17, 3.61, 0.03], ["O", 1.68, -1.09, -3.25], ["O", -3.64, 1.06, 0.42]]}}}, "notes": {"on all the methods": ["Charges from +3 to −3 were calculated, in a supercell of 64 atoms whose images lie 10.4 Å apart. There, at one mean-value k-point, away from Γ, VASP relaxed 157 defect structures with PBEsol, and then, with r²SCAN, the best at each charge that the defect held. A relaxation stops, often at its first step in the second functional, once it is predicted to gain under 4 meV more in the first or 8 meV in the second (16 after its first step), and that gain is counted. One that runs out of steps may have up to 50 meV left. The size correction (after Kumagai and Oba) uses a static permittivity of 10 to 61 by axis. Of the structures in PBEsol, 68 began from random distortions, at charges of +3, +2, +1, 0, −1, −2 and −3, and 33 of these came to no usable end. Where PBEsol left other forms near the best there, the lowest few were relaxed in r²SCAN too. Last, four in PBEsol began from the best structure of a nearby charge. That stage, with its finds carried to nearby charges, lowered the first supercell's own state by 0.20 eV at 0. Since the first supercell's size can decide between close structures, two more of them, at charges of +3 and +2, were relaxed in r²SCAN in a larger one too. So were three that came of relaxing a winner's structure at a nearby charge in the first supercell, at charges of +2, +1 and 0. For the charge +3 such a structure lies 0.29 eV (9% of HSE06's gap) below the earlier choice there, and 0.39 eV above it in the first supercell. It takes that one's place in both cells. For the charge +2 such a structure lies 0.42 eV (13% of HSE06's gap) below the earlier choice there, and about level with it in the first supercell. It began from a structure that had won at +3, and takes the earlier one's place in both cells. For the charge +1 such a structure lies 0.50 eV (16% of HSE06's gap) below the earlier choice there, and 0.02 eV below it in the first supercell. It began from a structure that had won at +3, and takes the earlier one's place in both cells. A structure that was replaced didn't go on to the hybrids, in which it could be the lower.", "At a charge of +3 at least one starting structure didn't settle, or moved atoms too far out for this cell, and is left out. Spin–orbit coupling is left out, and could move a level in the 6p shell of Bi by half an eV or more, though hardly one in its 6s shell.", "Only the nearest neighbours are listed, so longer bonds may be left out.", "Every value leaves out spin–orbit coupling, which in r²SCAN narrows the host's gap by 0.05 eV (2%).", "The host was relaxed with its symmetry kept. On a coarser k-mesh that both codes took, VASP's gap with the supercell's PAW files differs from our DFT code's in HSE06 by −0.182 eV (−5.9%), and in DD-RSH-CAM by −0.275 eV (−7.0%). The conduction-band bottom is set by our DFT code's gap, so depths below it from VASP's cells would change by as much against VASP's own.", "DD-RSH-CAM's share of exact exchange comes from the electronic permittivity in r²SCAN, and wasn't made self-consistent. Fitted to the screening in the random-phase approximation on r²SCAN's bands, its inverse range is 1.33 Å⁻¹.", "The search can still miss a lower structure. In 91 settled defects of a random sample, twelve further random starting structures at each charge that they held lowered the least energy at some Fermi level by over 0.1 eV in 11, in r²SCAN's first supercell. The median of those falls was 0.4 eV (17% of the gap), and the largest 1.9 eV. Counting unstable charges too, 27 of 424 states fell by over 0.1 eV. This record's values include no such further random structures.", "At a charge of 0, the stage with random starts replaced the search's earlier state, for a gain of under 0.5 eV. That earlier state didn't go on to any larger supercell or hybrid, where it could be the lower. ", "To scale any error here, 0.1 eV is 3.2% of this crystal's gap in HSE06. The tests and other runs of ours that the methods' notes cite mostly used earlier builds of the programs."], "on r²SCAN": ["Aligned by the mean electrostatic potential, HSE06's valence-band top lies 0.67 eV below r²SCAN's, and its conduction-band bottom 0.33 eV above r²SCAN's, whose gap is 2.10 eV with the supercell's settings. Unless it is said below, a deep level stays put while those edges move, so its depth changes by that edge's shift.", "With r²SCAN, VASP also relaxed the states that are stable or nearly so in a larger supercell, of 160 atoms whose images lie 13.9 Å apart, and corrected them likewise. That changed their energies by +0.15 eV at +3, +0.30 eV at +2, +0.12 eV at +1, −0.01 eV at 0, +0.03 eV at 0 with the hole trapped, +0.03 eV at −1, +0.08 eV at −2 and +0.20 eV at −3. The results include those changes, while the structures and the relaxation that follows a capture are the first cell's. Any other charge takes the change of the nearest one that was repeated without a trapped carrier, or of that one's earlier structure where the larger cell chose another. Counting from the valence-band top, and with the structures that the larger cell chose, the first cell alone gave (+3/+1) at 0.99 eV; (+1/−1) at 1.01 eV; (−1/−3) at 2.20 eV.", "The level (+3/−1) takes more than one electron at once (negative U), and there the charge +2 lies 0.18 eV higher, +1 lies 0.02 eV higher and 0 lies 0.05 eV higher with its hole self-trapped (and its self-interaction taken out). The level (−1/−3) takes more than one electron at once (negative U), and there the charge −2 lies 0.15 eV higher.", "At a charge of −1, it has 6 O at 2.02 to 2.24 Å, where W had 6 O at 1.75 to 2.18 Å. At a charge of −3, it has 6 O at 2.17 to 2.45 Å, where W had 6 O at 1.75 to 2.18 Å. At a charge of +3, it has 5 O at 2.04 to 2.25 Å, where W had 6 O at 1.75 to 2.18 Å (of which 1 O is now 2.89 Å away), and lies 0.4 Å off the site, and one O atom has moved 2.0 Å off its site, and two O have formed a bond of 1.43 Å.", "At a charge of +1 it or the atoms near it can rearrange, but the best such structure that was found misses being stable by 0.02 eV where it comes nearest: it has 5 O at 2.14 to 2.40 Å, where W had 6 O at 1.75 to 2.18 Å (of which 1 O is now 2.68 Å away), and lies 0.4 Å off the site, and one O atom has moved 2.1 Å off its site, and two O have formed a bond of 1.45 Å.", "The following capture's numbers are only for information, and aren't settled, since one of its two states is never stable. At a charge of 0 the defect can capture an electron from the conduction-band bottom, which frees 2.19 eV. The atoms then move, by 3.2 amu^½ Å in mass-weighted distance, and give 1.01 eV to phonons, so the emission peaks at 1.18 eV. Of that relaxation, 0.33 eV is the correction for the cell's size, mostly for the ions' polarisation beyond it. The motion and its forces are only those within the cell. By the forces that set off that motion, the phonons' mean energy is 56 meV, and so the Huang–Rhys factor is 18. That makes the band 0.56 eV wide at half its height in the cold, and 0.63 eV at 300 K. The two states' parabolas cross 0.35 eV up, which is the classical barrier to capture without light. Any error in HSE06's gap passes into these energies. This capture is at the level (0/−1), 0.92 eV above the valence-band top and 2.19 eV below the conduction-band bottom. That isn't among the levels above, since the state at a charge of 0 misses being stable by 0.05 eV where it comes nearest. In that state the hole traps itself. 80% of its orbital is on one O. The O's bond to W, of 1.97 Å, lengthens by 0.25 Å, and its bond to Bi, of 2.02 Å, lengthens by 0.07 Å. The O moves 0.20 Å relative to those neighbours.", "With the Fermi level at the valence-band top, the formation energy is 4.69 eV at a charge of 0. By these runs that charge is never stable.", "O₂ is taken as no richer than at 1000 K and 1 bar, and all else is at 0 K.", "In such a compound of W, HSE06's gap may be too wide as well as too narrow, and the levels' depths err with it. The edges' error also passes into the formation energies of charged states, and of those with a shallow or localised carrier.", "At a charge of +3, some of the holes are in a bond between the host's own O atoms. In r²SCAN the lowest such bond that we found in the perfect crystal, calculated likewise, has its own level (+2/0) 0.55 eV above the valence-band top. The perfect crystal wasn't tried with several such bonds, which may attract each other, so a level at which a second one forms may still be the host's.", "The chemical potentials rest on energies at 0 K in r²SCAN, by our DFT code, of the elements, the host and any competing phases, each relaxed within its symmetry and searched for lower magnetic states in small cells. Those phases were picked from lists of known and predicted crystals by earlier calculations and learned potentials' estimates, so one may have been missed. Unmeasured cells that seem to be only the host with a little of the guest weren't counted.", "Between the charges +3 and −1 this Bi's Bader charge changes by only 0.23 e, so the carriers that make that difference probably lie mostly on the host's atoms.", "This Bi has no valence electron left to give once the defect's charge is −1, so at +3 the further holes are on the host's atoms."], "on HSE06": ["Our DFT code then relaxed the perfect cell and eight of the defect's structures in HSE06, on the same lattice. The perfect cell's atoms moved by up to 0.07 Å, which gained 0.30 eV, and the defect's structures were given the same moves beforehand. The valence-band top and the gap of 3.17 eV are HSE06's by our DFT code for the crystal's own cell, whose atoms were relaxed likewise, but on a k-mesh and with its symmetry kept. That widened the gap by 0.06 eV.", "At each structure's end our DFT code searched for a lower electronic state, with the net spin free. The atoms were held in that search, so it can miss a state that is lower only once they have moved. For the states that count it found none more than 0.03 eV lower.", "With r²SCAN, VASP also relaxed the states that are stable or nearly so in a larger supercell, of 160 atoms whose images lie 13.9 Å apart, and corrected them likewise. That changed their energies by +0.15 eV at +3, +0.30 eV at +2, +0.12 eV at +1, +0.03 eV at 0, +0.03 eV at −1, +0.08 eV at −2 and +0.20 eV at −3. HSE06 wasn't run in that cell, and its energies at those charges are given the same changes. Any other charge takes the change of the nearest one that was repeated without a trapped carrier, or of that one's earlier structure where the larger cell chose another. Where its own hole is spread and not trapped, that state takes the change of the one without it.", "As the Fermi level rises through the gap, the defect's charge goes from +3 to +1, then −1, then −3. (+3/+1) lies 1.04 eV above the valence-band top and 2.13 eV below the conduction-band bottom. It takes more than one electron at once (negative U), and there the charge +2 lies 0.35 eV higher. (+1/−1) lies 1.04 eV above the valence-band top and 2.13 eV below the conduction-band bottom. It takes more than one electron at once (negative U), and there the charge 0 lies 0.18 eV higher. (−1/−3) lies 2.41 eV above the valence-band top and 0.75 eV below the conduction-band bottom. It takes more than one electron at once (negative U), and there the charge −2 lies 0.27 eV higher.", "Counting from the valence-band top, the study from r²SCAN's energies, in HSE06's gap of 3.10 eV on r²SCAN's structure, has (+3/−1) at 0.97 eV; (−1/−3) at 2.28 eV.", "At a charge of −1, it has 6 O at 1.98 to 2.20 Å, where W had 6 O at 1.74 to 2.18 Å. At a charge of −3, it has 6 O at 2.15 to 2.46 Å, where W had 6 O at 1.74 to 2.18 Å.", "The defect's own relaxation in HSE06 gained 0.33 eV at +3, 0.19 eV at +2, 0.19 eV at +1, 0.08 eV at 0, 0.08 eV at −1, 0.04 eV at −2 and 0.06 eV at −3.", "The following capture's numbers are only for information, and aren't settled, since one of its two states isn't counted as stable. At a charge of 0 the defect can capture an electron from the conduction-band bottom, which frees 2.31 eV. The atoms then move, by 3.8 amu^½ Å in mass-weighted distance, and give 1.40 eV to phonons, so the emission peaks at 0.90 eV. Of that relaxation, 0.35 eV is the correction for the cell's size, mostly for the ions' polarisation beyond it. The motion and its forces are only those within the cell. By the forces that set off that motion, the phonons' mean energy is 54 meV, and so the Huang–Rhys factor is 26. That makes the band 0.65 eV wide at half its height in the cold, and 0.73 eV at 300 K. The two states' parabolas cross 0.15 eV up, which is the classical barrier to capture without light. Any error in HSE06's gap passes into these energies. This capture is at the level (0/−1), 0.86 eV above the valence-band top and 2.31 eV below the conduction-band bottom. That isn't among the levels above, since the state at a charge of 0 misses being stable by 0.18 eV where it comes nearest. In that state, with one unpaired electron and 87% of the atoms' spin on one O, it has 6 O at 2.00 to 2.13 Å, where W had 6 O at 1.74 to 2.18 Å.", "In such a compound of W, HSE06's gap may be too wide as well as too narrow, and the levels' depths err with it.", "The search didn't go past a charge of +3, at which two O are bonded to each other. Such a state can often take a further hole, so a higher charge may be stable.", "This Bi has no valence electron left to give once the defect's charge is −1, so at +1 and +3 the further holes are on the host's atoms."], "on DD-RSH-CAM": ["Our DFT code then relaxed the perfect cell and eight of the defect's structures in DD-RSH-CAM, on the same lattice. The perfect cell's atoms moved by up to 0.16 Å, which gained 1.24 eV, and the defect's structures were given the same moves beforehand. The valence-band top and the gap of 3.86 eV are DD-RSH-CAM's by our DFT code for the crystal's own cell, whose atoms were relaxed likewise, but on a k-mesh and with its symmetry kept. That narrowed the gap by 0.04 eV. DD-RSH-CAM's share of exact exchange falls from 100% at short range to 19% at long range, which is the inverse of the crystal's electronic permittivity, and is half way between at 0.4 Å. Where a band edge is made of d levels whose shell isn't full, DD-RSH-CAM's gap can be far too wide: by 1 to 3 eV in the monoxides from MnO to NiO (Liu et al., 2020, J. Phys.: Condens. Matter 32, 015502). In our tests it is 0.7 eV too wide in TiO₂, whose shell is empty, and in LiCoO₂, whose cobalt has no moment, it is 6.5 eV where HSE06 gives 4.2.", "At each structure's end our DFT code searched for a lower electronic state, with the net spin free. The atoms were held in that search, so it can miss a state that is lower only once they have moved. For the states that count it found none more than 0.03 eV lower.", "With r²SCAN, VASP also relaxed the states that are stable or nearly so in a larger supercell, of 160 atoms whose images lie 13.9 Å apart, and corrected them likewise. That changed their energies by +0.15 eV at +3, +0.30 eV at +2, +0.12 eV at +1, +0.03 eV at 0, +0.03 eV at −1, +0.08 eV at −2 and +0.20 eV at −3. DD-RSH-CAM wasn't run in that cell, and its energies at those charges are given the same changes. Any other charge takes the change of the nearest one that was repeated without a trapped carrier, or of that one's earlier structure where the larger cell chose another. Where its own hole is spread and not trapped, that state takes the change of the one without it.", "As the Fermi level rises through the gap, the defect's charge goes from +3 to 0, then −1, then −3. (+3/0) lies 1.53 eV above the valence-band top and 2.33 eV below the conduction-band bottom. It takes more than one electron at once (negative U), and there the charge +2 lies 0.17 eV higher and +1 lies 0.09 eV higher. (0/−1) lies 1.69 eV above the valence-band top and 2.17 eV below the conduction-band bottom. (−1/−3) lies 3.02 eV above the valence-band top and 0.84 eV below the conduction-band bottom. It takes more than one electron at once (negative U), and there the charge −2 lies 0.32 eV higher.", "Counting from the valence-band top, the study from r²SCAN's energies, in HSE06's gap of 3.1 eV, has (+3/−1) at 0.97 eV; (−1/−3) at 2.28 eV. That puts (+3/−1) 2.13 eV and (−1/−3) 0.82 eV below HSE06's conduction-band bottom.", "At a charge of −3, it has 6 O at 2.13 to 2.46 Å, where W had 6 O at 1.72 to 2.18 Å. At a charge of +3, it has 5 O at 1.94 to 2.19 Å, where W had 6 O at 1.72 to 2.18 Å (of which 1 O is now 2.87 Å away), and lies 0.5 Å off the site, and one O atom has moved 1.9 Å off its site, and two O have formed a bond of 1.38 Å.", "At a charge of +1 it can rearrange, but the best such structure that was found misses being stable by 0.09 eV where it comes nearest: it has 5 O at 2.08 to 2.39 Å, where W had 6 O at 1.72 to 2.18 Å (of which 1 O is now 2.73 Å away), and lies 0.4 Å off the site, and one O atom has moved 2.1 Å off its site, and two O have formed a bond of 1.36 Å.", "The defect's own relaxation in DD-RSH-CAM gained 0.92 eV at +3, 0.83 eV at +2, 0.68 eV at +1, 0.16 eV at 0, 0.14 eV at −1, 0.14 eV at −2 and 0.24 eV at −3.", "At a charge of 0 the defect can capture an electron from the conduction-band bottom, which frees 2.17 eV. The atoms then move, by 4.1 amu^½ Å in mass-weighted distance, and give 1.56 eV to phonons, so the emission peaks at 0.61 eV. Of that relaxation, 0.37 eV is the correction for the cell's size, mostly for the ions' polarisation beyond it. The motion and its forces are only those within the cell. By the forces that set off that motion, the phonons' mean energy is 57 meV, and so the Huang–Rhys factor is 28. That makes the band 0.70 eV wide at half its height in the cold, and 0.78 eV at 300 K. The two states' parabolas cross 0.06 eV up, which is the classical barrier to capture without light. Any error in DD-RSH-CAM's gap passes into these energies. Stiff modes rule the phonons' mean energy, so the Huang–Rhys factor is a lower bound. By these energies so much of what the capture frees goes to phonons that it would hardly give light, so its peak and width are only for information. This hybrid's light, as it's calculated here, wasn't checked against measurement.", "The search can miss holes that are trapped on separate anions, and the hybrid was given a further start for them only where its notes say so, on one choice of atoms. So a state with several holes may lie lower than any here, by some tenths of an eV or more, which would move or add levels on the valence band's side.", "At a charge of +3, some of the holes are in a bond between the host's own O atoms. In DD-RSH-CAM the lowest such bond that we found in the perfect crystal, calculated likewise, has its own level (+2/0) 1.24 eV above the valence-band top. The perfect crystal wasn't tried with several such bonds, which may attract each other, so a level at which a second one forms may still be the host's.", "This Bi has no valence electron left to give once the defect's charge is −1, so at +3 the further holes are on the host's atoms."]}, "run_times": ["HSE06 single point, with a search for lower states, in our DFT code, 2 runs (64 atoms): 390 to 752 s each on 8 vCPUs (AMD EPYC, Intel Xeon).", "HSE06 relaxation, with a search for lower states, in our DFT code, 9 runs (64 atoms): 168 to 1,772 s each on 8 vCPUs (AMD EPYC, Intel Xeon).", "HSE06 band edges of the host in our DFT code (16 atoms): 20 s on 16 vCPUs (AMD EPYC).", "HSE06 relaxation of the host's own cell in our DFT code (16 atoms): 77 s on 8 vCPUs (AMD EPYC).", "HSE06 band edges of the host in our DFT code (16 atoms): 58 s on 8 vCPUs (Intel Xeon).", "DD-RSH-CAM single point, with a search for lower states, in our DFT code, 2 runs (64 atoms): 308 to 540 s each on 8 vCPUs (AMD EPYC, Intel Xeon).", "DD-RSH-CAM relaxation, with a search for lower states, in our DFT code, 9 runs (64 atoms): 377 to 4,064 s each on 8 vCPUs (AMD EPYC, Intel Xeon).", "DD-RSH-CAM band edges of the host in our DFT code (16 atoms): 30 s on 16 vCPUs (AMD EPYC).", "DD-RSH-CAM relaxation of the host's own cell in our DFT code (16 atoms): 395 s on 8 vCPUs (Intel Xeon).", "DD-RSH-CAM band edges of the host in our DFT code (16 atoms): 154 s on 8 vCPUs (Intel Xeon).", "HSE06 single point of a reference in our DFT code, 2 runs (1 to 2 atoms): 19 to 30 s each on 8 vCPUs (AMD EPYC).", "r²SCAN single point, with a search for lower states, in our DFT code, 4 runs (64 atoms): 47 to 178 s each on 8 vCPUs (AMD EPYC, Intel Xeon).", "r²SCAN single point of a reference in our DFT code, 2 runs (1 to 2 atoms): 4 to 5 s each on 8 vCPUs (AMD EPYC).", "G₀W₀ of the host in our DFT code (16 atoms): 9 s on 16 vCPUs (AMD EPYC).", "G₀W₀ of a doped supercell in our DFT code, 2 runs (64 atoms): 58 to 60 s each on 16 vCPUs (Intel Xeon)."]}